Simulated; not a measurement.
{"formula": "MgMo4Ir5", "space_group": "P4/mmm", "property": "optical response and colour of a metal", "method": {"name": "r²SCAN", "program": "dft", "known_error": "In our tests on 21 metals, its reflectance near 633 nm missed the measured one by 4 percentage points in the median, but by 19 to 28 in copper, TiN and AuAl₂, and in an earlier test by 38 in VN."}, "notes": ["The spectrum is that of independent particles, without local fields or spin–orbit coupling. The free electrons' damping isn't calculated, but taken as 0.1 eV. The transitions between bands are smeared by 0.1 eV, and their lifetimes, which would smooth peaks and dips, are left out.", "A reflectance is a flat surface's at normal incidence, and the colour is that of its mirror reflection in daylight. They and ε are means over polarisations. The film is free-standing and has that mean ε, and the sunlight is AM1.5G. The sphere is far smaller than the wavelength, and a value for a range is a mean over photon energy.", "The lowest plasmon is taken as the first energy at which ε₁ rises through zero with an ε₂ under 2, or under 5 if that zero is sharp."], "values": {"unscreened_plasma_energy_of_free_electrons_eV": 6.5, "least_unscreened_plasma_energy_over_polarisations_eV": 5.04, "polarisation_of_plasmon_and_onset": "across c", "lowest_plasmon_eV": null, "interband_onset_eV": null, "reflectance_percent": {"450 nm": 62, "550 nm": 63, "633 nm": 63, "650 nm": 63}, "permittivity_at_633_nm": {"ε1": -0.77, "ε2": 36}, "interband_ε2": {"0.5 eV": 50, "0.75 eV": 41, "1 eV": 43, "1.25 eV": 40, "1.5 eV": 41, "2 eV": 34, "3 eV": 25, "5 eV": 13}, "plasmonic_quality_−ε1/ε2_at_633_nm": 0.02, "colour_CIELAB": {"L*": 83, "a*": -1, "b*": 1, "C*": 1}, "sunlight_absorbed_by_an_opaque_piece_percent": 33, "daylight_through_a_10_nm_film_percent": 11, "width_of_hyperbolic_range_eV": 0.0, "absorption_of_a_small_sphere_in_water_um2_per_um3": {"400 to 700 nm": 8.6, "700 to 1350 nm": 3.4}, "mean_interband_ε2_from_800_to_2500_nm": 42}, "structure": {"cell": {"a": 2.786, "c": 19.064}, "sites": [["Mg", "1a", 0, 0, 0], ["Mo", "2g", 0, 0, 0.1957], ["Mo", "2g", 0, 0, 0.3986], ["Ir", "1d", 0.5, 0.5, 0.5], ["Ir", "2h", 0.5, 0.5, 0.1015], ["Ir", "2h", 0.5, 0.5, 0.2989]], "relaxed_in": "r²SCAN", "starting_structure": "a calculated one from the Alexandria database"}, "ground_state": {"method": "r²SCAN", "program": "dft", "energy_above_hull_meV_per_atom": 22, "magnetic_order": "none"}, "notes_on_the_results": {"notes": ["The free electrons' plasma energy is 6.50 eV (7.1 across c and 5.0 along c). The plasmon is given for light polarised across c, where the crystal conducts best. That polarisation's ε₁ first rises through zero at 1.84 eV, but with an ε₂ of 34 that is too damped to count as a plasmon. That polarisation has no plasmon up to 24 eV.", "For light polarised across c, the ε₂ of the transitions between bands is already over 1 at 0.3 eV, the lowest energy that is looked at, so no onset is given.", "At 633 nm, by axis, ε is 0.86 + 34i across c and −4.0 + 39i along c. Depending on the polarisation, it reflects 61% across c and 65% along c, a contrast of 4 points.", "The absorption of a small sphere of it in water has no strong, clear peak between 0.5 and 5 eV, but rises to 36 μm² per μm³ by 5 eV. The sphere's plasmon needs ε₁ near −3.5 and a small ε₂.", "From 1.20 eV to 1.83 eV, ε₁ is negative for one polarisation and positive for another, and that is the widest of several such stretches. But to count as hyperbolic it has to be larger in size than ε₂ in both, and no such range is 0.05 eV wide. Within that stretch it comes nearest at 1.35 eV, where ε is −5.3 + 42i across c and 5.2 + 41i along c."]}, "run_times": {"this_property": ["r²SCAN single point with independent-particle optics (10 atoms, 484 k-points, 242-point k-mesh for the optics, 169 bands, k·p interpolation between the k-points): 2.3 min on 4 vCPUs (AMD EPYC)."]}}